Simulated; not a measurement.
{"series": "Kinks in the step along [1-10] on Cu(110)", "what_changes": "the kinks' spacing", "about": "These values are gathered from the members' own records, and the series may have further members that aren't given here. A pair of members is compared in the methods that have both. The methods disagree on it if two put it in opposite orders, each by more than any stated margin, and it's otherwise too close to tell if one is within that margin. Signs are counted likewise. A percentage is null where the mean size is within the margin. Agreement between methods doesn't show that they're right.", "quantities": [{"quantity": "the kink's energy, in meV", "methods_and_checks": ["Single points in VASP on PBEsol's structures, each stretched to the method's own bulk lattice, at 0 K and with no reconstruction. The slabs are about 12.5 Å thick, with 0.3 eV of smearing. The method missed our check against ten measured kink energies: r²SCAN+rVV10 was within about 35% on Cu, Ag and Ni, up to 53% high on Pt, and far off on Pb. It was far off on TiN too, in a comparison that isn't like for like."], "members": [{"member": "7.6 Å", "r²SCAN+rVV10": 173.0, "PBEsol": 172.0, "RPBE": 143.0, "LDA": 182.0}, {"member": "10.1 Å", "r²SCAN+rVV10": 171.0, "PBEsol": 170.0, "RPBE": 138.0, "LDA": 180.0}], "agreement": {"margin": 15.0, "all methods": {"on_each_member's_sign": {"agree": 2, "disagree": 0}, "on_each_pair's_order": {"agree": 0, "disagree": 0, "too_close_to_tell": 1}}, "PBEsol against r²SCAN+rVV10": {"on_each_member's_sign": {"agree": 2, "disagree": 0}, "on_each_pair's_order": {"agree": 0, "disagree": 0, "too_close_to_tell": 1}, "mean_difference": -1.0, "mean_absolute_difference_as_percent_of_the_mean_size": 0.6, "mean_absolute_difference_in_changes_between_members_as_percent_of_their_mean_size": null}, "RPBE against r²SCAN+rVV10": {"on_each_member's_sign": {"agree": 2, "disagree": 0}, "on_each_pair's_order": {"agree": 0, "disagree": 0, "too_close_to_tell": 1}, "mean_difference": -31.5, "mean_absolute_difference_as_percent_of_the_mean_size": 18.3, "mean_absolute_difference_in_changes_between_members_as_percent_of_their_mean_size": null}, "LDA against r²SCAN+rVV10": {"on_each_member's_sign": {"agree": 2, "disagree": 0}, "on_each_pair's_order": {"agree": 0, "disagree": 0, "too_close_to_tell": 1}, "mean_difference": 9.0, "mean_absolute_difference_as_percent_of_the_mean_size": 5.2, "mean_absolute_difference_in_changes_between_members_as_percent_of_their_mean_size": null}}}]}